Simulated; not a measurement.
{"title": "Ligand exchange on a hydrogen-ended face, on Si(100)-(2×1), with one H on each dimer atom: AlMe₂Cl monomer binds at Si–H and loses Me as CH₄", "sort": "ligand exchange on a hydrogen-ended face", "process": "Steps of this sort occur in a precursor's half-cycle of atomic layer deposition. These molecules and this surface are one of many combinations that were calculated for comparison, and need not be a working process.", "equation": "Si–H* + AlMe₂Cl → Si–AlMeCl* + CH₄", "notation": "A star marks what is bound to the surface. Me is methyl. AlMe₂Cl arrives as a monomer. Such compounds can form dimers or chains, and the energies leave out what it takes to part those.", "surface": "Si(100)-(2×1), with one H on each dimer atom", "molecules": ["AlMe₂Cl, chlorodimethylaluminium (DMAC)", "CH₄, methane"], "series": [{"series": "on several surfaces: AlMe₂Cl monomer binds at X–H and loses Me as CH₄", "what_changes": "the surface", "here": "Si(100)-(2×1), with one H on each dimer atom"}, {"series": "on Si(100)-(2×1), with one H on each dimer atom: a precursor of Al binds at Si–H and loses Me as CH₄", "what_changes": "the rest of the precursor", "here": "AlMe₂Cl monomer"}], "method": {"slab": "The slab was cut from the bulk crystal, with 7 atomic layers and an H-capped back. The lowest 2 layers and their H are held. The cell has r²SCAN+rVV10's own lattice constants. This is the flat monohydride, whereas a wafer that was last cleaned in HF is rougher and richer in H. For this record DFT relaxed all but the 32 held atoms of the slab's 80 (Si₅₆H₂₄), in a periodic cell of 10.87 by 10.87 Å at 90° (1.18 nm²) that is 27.5 Å high. Any DFT that went into making the slab beforehand, as for its lattice constants, was done in our DFT code, another plane-wave PAW code.", "dft": "Plane-wave PAW DFT in VASP 6.6.1, with a cutoff of 500 eV, a 2×2 mesh of k-points shifted from Γ by 0.5 and 0.5 of a step, Gaussian smearing of 0.01 eV and a dipole correction. Each gas is one molecule in a box, at the same cutoff. The PAW datasets are VASP's Al, C_GW_new, Cl_h, H_GW and Si, whose projectors are applied in real space on slabs. Structures were converged on r²SCAN+rVV10's own forces, to 0.03 eV/Å unless a doubt says otherwise, by our optimiser, in which a learned potential only chooses the next point. Each energy is then a single point from a fresh start, with its total moment held at a whole number. Where a closed shell on a slab had orbitals that polarise easily, or a narrow gap, a start with opposed moments was tried too, and a triplet if that won, if the gap was narrow or, in r²SCAN+rVV10, if one atom had filled and empty levels close together. A molecule with a small gap was tried at other total moments. Other methods began from r²SCAN+rVV10's moments, and on a slab kept an open shell's total. The lowest state is given, and that search can miss a lower one. The values in HSE06-D3(BJ), rev-vdW-DF2 and RPBE are such single points on r²SCAN+rVV10's structures, and not those methods' own minima or saddles. RPBE has no dispersion term, so can put a state that dispersion binds, as it does a large adsorbed molecule, far too high. The values on a finer k-mesh are single points on the same structures. Short launches in RPBE start each run, seed its spins, and print the charges of r²SCAN+rVV10's orbitals, which they then hold still. Their energies and forces, of which VASP can warn, aren't used.", "search": "Paths were searched with the potential PET-MAD (PET-MAD-S 1.6, learned from r²SCAN without spin), with D3(BJ) added. From 2 choices of reacting atoms it relaxed 224 poses with the bonds half made, tried to climb from 32 of them to saddles, and drove the bonds from 20 other starts, and found 20 paths, repeats included. A second learned potential made 141 further searches for saddles and relaxed 200 poses of the adsorbed gas. The path that is given began as the second potential's proposal. 3 of the lowest paths were then tried in DFT. The record gives one that runs downhill from the gas if there is one, and otherwise the lowest, preferring those without side reactions. Each saddle has a negative curvature in DFT, and was followed down on both sides. A lower path, or another reaction altogether, may exist. Any barrier between the gas and the path's start wasn't searched for in DFT.", "clusters": "A value “on a cluster” is the slab's in HSE06-D3(BJ), plus the named method's less HSE06-D3(BJ)'s on C2H16AlClSi4, which is cut from each structure around the reacting atoms, with H on its 8 cut bonds. A gas is its own cluster. Those runs are PySCF's, all-electron and scalar-relativistic (X2C), with density fitting and no counterpoise correction. The functionals are in x2c-TZVPPall with added diffuse functions, and the VV10 and rVV10 terms are evaluated on densities that were converged without them. CCSD(T) is on restricted Hartree–Fock orbitals in x2c-TZVPPall, with a frozen core, and without the empty natural orbitals that MP2 and HSE06 hardly fill. MP2 adds those orbitals and the step to x2c-QZVPPall with diffuse functions, without extrapolating. Whatever the cluster leaves out, such as most of a molecule's binding by dispersion, stays the hybrid's. As a test of the cut, the change from r²SCAN+rVV10 to HSE06-D3(BJ) in the barrier differs by 0.01 eV between cluster and slab, or 1% of that value. In six other cases, ωB97M-V's values on a cluster lay a mean 0.07 eV (6%) from its values on the whole slab in our DFT code, mostly binding more, and 0.19 eV (25%) for one adsorption.", "zero_point_terms": "They are harmonic, from the vibrations of 16 atoms at and around the reacting bonds, with all the others held. Each is for r²SCAN+rVV10's own states, and needn't suit a method whose value is between others. DFT's are from central differences of 0.03 Å, which soften the turning of an X–H, so that a free H₂'s or HF's reads up to about 200i cm⁻¹. "}, "known_errors": ["This sort of step hasn't been checked against measurements. Where 17 of our saddles' energies from the gas were set against experiments, mostly for small molecules on silicon and metals, r²SCAN+rVV10 was off by 0.38 eV on average (70% of their mean size), and too low in 16. On the same structures the error was 0.30 eV (55%) in rev-vdW-DF2, 0.28 eV (51%) in RPBE. These checks, and any counts of repeated searches, are from calculations in our DFT code, another code. On our DFT code's structures for 81 cases, VASP's barriers and energies differed from that code's by a mean 0.016 eV in r²SCAN+rVV10 (1.4% of their mean size), by 0.009 eV or less in HSE06-D3(BJ) and RPBE (under 1%), and by 0.031 eV in rev-vdW-DF2 (3%). In the 38 quickest of 64 cases that were repeated whole, r²SCAN+rVV10's values differed by a median 0.013 eV (1%). But three of those searches ended with another path or site, and had values up to fourfold, or 1.5 eV, apart.", "In 97 random steps of this kind, searched with one potential, a second search with twice the tries found a path more than 0.1 eV lower, or one with no barrier, in 16, where barriers averaged 0.9 eV. Three slower ones hadn't ended, and neither search can find a mechanism that wasn't among its routes.", "In our DFT code, a finer k-mesh moved barriers and reaction energies by under 0.01 eV on average (under 1%), and by 0.17 eV at most.", "Energies are electronic ones, extrapolated to no smearing, with no zero-point, thermal or entropy terms and no spin–orbit coupling. They hold for this slab and coverage, and the slab's size wasn't varied for this case."], "reacting_bonds": {"site_and_mechanism": "at a SiH bonded to three Si, with that group's own hydrogen", "bonds_to_form": ["H79–C82", "Al81–Si55"], "bonds_to_break": ["Si55–H79", "Al81–C82"]}, "outcome": "One saddle was found on the path.", "values": [{"quantity": "barrier", "definition": "The energy of the saddle less that of the path's start.", "eV": {"r²SCAN+rVV10": 1.09, "CCSD(T) on a cluster": 1.42, "HSE06-D3(BJ)": 1.15, "rev-vdW-DF2": 1.08, "RPBE": 1.16, "ωB97M-V on a cluster": 1.46, "r²SCAN+rVV10 on a finer k-mesh": 1.09}, "agreement": "The slab's 3 methods with dispersion span 0.07 eV, or 6% of r²SCAN+rVV10's value.", "zero_point_term_to_add_eV": {"r²SCAN+rVV10": -0.01}}, {"quantity": "saddle's energy from the gas", "definition": "The energy of the saddle less that of the reactants apart. It's negative where the saddle lies below the gas's level.", "eV": {"r²SCAN+rVV10": 0.51, "CCSD(T) on a cluster": 0.78, "HSE06-D3(BJ)": 0.43, "rev-vdW-DF2": 0.49, "RPBE": 1.35, "ωB97M-V on a cluster": 0.81, "r²SCAN+rVV10 on a finer k-mesh": 0.51}, "agreement": "The slab's 3 methods with dispersion agree on the sign, and span 0.08 eV, or 16% of r²SCAN+rVV10's value. RPBE, without dispersion, has the same sign as r²SCAN+rVV10.", "zero_point_term_to_add_eV": {"r²SCAN+rVV10": 0.01}}, {"quantity": "reverse barrier", "definition": "The energy of the saddle less that of the path's end.", "eV": {"r²SCAN+rVV10": 1.34, "CCSD(T) on a cluster": 1.66, "HSE06-D3(BJ)": 1.46, "rev-vdW-DF2": 1.34, "RPBE": 1.49, "ωB97M-V on a cluster": 1.64, "r²SCAN+rVV10 on a finer k-mesh": 1.34}, "agreement": "The slab's 3 methods with dispersion span 0.12 eV, or 9% of r²SCAN+rVV10's value.", "zero_point_term_to_add_eV": {"r²SCAN+rVV10": -0.11}}, {"quantity": "largest rise", "definition": "Each method's own largest rise from one state to a later one, between the reactants and the products, among the states that it calculated. In r²SCAN+rVV10 it's from the path's start to the saddle.", "eV": {"r²SCAN+rVV10": 1.09, "CCSD(T) on a cluster": 1.42, "HSE06-D3(BJ)": 1.15, "rev-vdW-DF2": 1.08, "RPBE": 1.35, "ωB97M-V on a cluster": 1.46, "r²SCAN+rVV10 on a finer k-mesh": 1.09}, "agreement": "The slab's 3 methods with dispersion span 0.07 eV, or 6% of r²SCAN+rVV10's value.", "zero_point_term_to_add_eV": {"r²SCAN+rVV10": -0.01}}, {"quantity": "adsorption energy", "definition": "The energy of the path's start less that of the reactants apart. It's negative where the gas binds, before it reacts. Only places near the reacting sites were searched.", "eV": {"r²SCAN+rVV10": -0.58, "CCSD(T) on a cluster": -0.64, "HSE06-D3(BJ)": -0.71, "rev-vdW-DF2": -0.59, "RPBE": 0.19, "ωB97M-V on a cluster": -0.65, "r²SCAN+rVV10 on a finer k-mesh": -0.58}, "agreement": "The slab's 3 methods with dispersion agree on the sign, and span 0.13 eV, or 22% of r²SCAN+rVV10's value. RPBE, without dispersion, has the opposite sign to r²SCAN+rVV10.", "zero_point_term_to_add_eV": {"r²SCAN+rVV10": 0.02}}, {"quantity": "reaction energy", "definition": "The energy of the products apart less that of the reactants apart. It's negative where the step releases energy. The surface after was relaxed from this path's end, and may not be in its lowest form.", "eV": {"r²SCAN+rVV10": -0.62, "CCSD(T) on a cluster": -0.69, "HSE06-D3(BJ)": -0.8, "rev-vdW-DF2": -0.68, "RPBE": -0.36, "ωB97M-V on a cluster": -0.61, "r²SCAN+rVV10 on a finer k-mesh": -0.62}, "agreement": "The slab's 3 methods with dispersion agree on the sign, and span 0.18 eV, or 29% of r²SCAN+rVV10's value. RPBE, without dispersion, has the same sign as r²SCAN+rVV10.", "zero_point_term_to_add_eV": {"r²SCAN+rVV10": 0.07}}, {"quantity": "reaction energy before anything leaves", "definition": "The energy of the path's end less that of the reactants apart.", "eV": {"r²SCAN+rVV10": -0.83, "CCSD(T) on a cluster": -0.88, "HSE06-D3(BJ)": -1.03, "rev-vdW-DF2": -0.85, "RPBE": -0.14, "ωB97M-V on a cluster": -0.83, "r²SCAN+rVV10 on a finer k-mesh": -0.83}, "agreement": "The slab's 3 methods with dispersion agree on the sign, and span 0.20 eV, or 24% of r²SCAN+rVV10's value. RPBE, without dispersion, has the same sign as r²SCAN+rVV10.", "zero_point_term_to_add_eV": {"r²SCAN+rVV10": 0.12}}, {"quantity": "desorption energy of what leaves", "definition": "The energy of the products apart less that of the path's end. It includes the surface's relaxation afterwards, and no barrier to it was searched for.", "eV": {"r²SCAN+rVV10": 0.21, "CCSD(T) on a cluster": 0.18, "HSE06-D3(BJ)": 0.22, "rev-vdW-DF2": 0.17, "RPBE": -0.22, "ωB97M-V on a cluster": 0.22, "r²SCAN+rVV10 on a finer k-mesh": 0.21}, "agreement": "The slab's 3 methods with dispersion agree on the sign, and span 0.05 eV, or 24% of r²SCAN+rVV10's value. RPBE, without dispersion, has the opposite sign to r²SCAN+rVV10.", "zero_point_term_to_add_eV": {"r²SCAN+rVV10": -0.04}}], "rate_constants": {"about": "log₁₀ of rates in s⁻¹ over one saddle at one site, by harmonic transition-state theory. Each takes its method's energies, and r²SCAN+rVV10's quantum vibrations of the atoms that the zero-point terms cover, with those under 50 cm⁻¹ raised to that. The spread is that of the methods with dispersion. It isn't the whole error, since tunnelling, other paths, anharmonic motion and the other atoms' entropy are left out. None is given where a barrier is too low for the theory, or from a molecule that the method binds by under 3kT. They haven't been checked against measurements, and aren't rates of growth or etching.", "tables": [{"of": "From the gas over the saddle. It's for a free site and an ideal gas at 1 Torr, and holds while adsorbed molecules mostly desorb again. None is given where they would mostly fill the site.", "rates": [{"celsius": 100, "log10_per_second": {"r²SCAN+rVV10": -7.2, "CCSD(T) on a cluster": -10.9, "HSE06-D3(BJ)": -6.2, "rev-vdW-DF2": -7.0, "RPBE": -18.6, "ωB97M-V on a cluster": -11.4}, "spread_in_decades": 5.2}, {"celsius": 200, "log10_per_second": {"r²SCAN+rVV10": -5.6, "CCSD(T) on a cluster": -8.5, "HSE06-D3(BJ)": -4.8, "rev-vdW-DF2": -5.5, "RPBE": -14.6, "ωB97M-V on a cluster": -8.9}, "spread_in_decades": 4.1}, {"celsius": 300, "log10_per_second": {"r²SCAN+rVV10": -4.5, "CCSD(T) on a cluster": -6.9, "HSE06-D3(BJ)": -3.9, "rev-vdW-DF2": -4.4, "RPBE": -12.0, "ωB97M-V on a cluster": -7.3}, "spread_in_decades": 3.4}, {"celsius": 400, "log10_per_second": {"r²SCAN+rVV10": -3.8, "CCSD(T) on a cluster": -5.8, "HSE06-D3(BJ)": -3.2, "rev-vdW-DF2": -3.7, "RPBE": -10.1, "ωB97M-V on a cluster": -6.1}, "spread_in_decades": 2.9}]}, {"of": "From the path's start over the saddle. The molecule can desorb instead, so this doesn't rank gases by how readily they react.", "rates": [{"celsius": 100, "log10_per_second": {"r²SCAN+rVV10": -2.7, "CCSD(T) on a cluster": -7.2, "HSE06-D3(BJ)": -3.5, "rev-vdW-DF2": -2.6, "RPBE": null, "ωB97M-V on a cluster": -7.7}, "spread_in_decades": 5.1}, {"celsius": 200, "log10_per_second": {"r²SCAN+rVV10": 0.4, "CCSD(T) on a cluster": -3.1, "HSE06-D3(BJ)": -0.2, "rev-vdW-DF2": 0.5, "RPBE": null, "ωB97M-V on a cluster": -3.6}, "spread_in_decades": 4.1}, {"celsius": 300, "log10_per_second": {"r²SCAN+rVV10": 2.4, "CCSD(T) on a cluster": -0.5, "HSE06-D3(BJ)": 1.9, "rev-vdW-DF2": 2.5, "RPBE": null, "ωB97M-V on a cluster": -0.9}, "spread_in_decades": 3.4}, {"celsius": 400, "log10_per_second": {"r²SCAN+rVV10": 3.8, "CCSD(T) on a cluster": 1.3, "HSE06-D3(BJ)": 3.4, "rev-vdW-DF2": 3.9, "RPBE": null, "ωB97M-V on a cluster": 1.0}, "spread_in_decades": 2.9}]}, {"of": "Backwards from the path's end over the saddle. The molecule can desorb instead, so this doesn't rank gases by how readily they react.", "rates": [{"celsius": 100, "log10_per_second": {"r²SCAN+rVV10": -5.4, "CCSD(T) on a cluster": -9.7, "HSE06-D3(BJ)": -7.0, "rev-vdW-DF2": -5.4, "RPBE": null, "ωB97M-V on a cluster": -9.5}, "spread_in_decades": 4.3}, {"celsius": 200, "log10_per_second": {"r²SCAN+rVV10": -2.0, "CCSD(T) on a cluster": -5.4, "HSE06-D3(BJ)": -3.3, "rev-vdW-DF2": -2.0, "RPBE": null, "ωB97M-V on a cluster": -5.2}, "spread_in_decades": 3.4}, {"celsius": 300, "log10_per_second": {"r²SCAN+rVV10": 0.3, "CCSD(T) on a cluster": null, "HSE06-D3(BJ)": -0.8, "rev-vdW-DF2": null, "RPBE": null, "ωB97M-V on a cluster": -2.4}}, {"celsius": 400, "log10_per_second": {"r²SCAN+rVV10": null, "CCSD(T) on a cluster": null, "HSE06-D3(BJ)": 1.0, "rev-vdW-DF2": null, "RPBE": null, "ωB97M-V on a cluster": -0.4}}]}]}, "notes": ["A separate search over sites and conformers found no product of this equation alone that lies more than 0.05 eV below this path's.", "HSE06-D3(BJ)'s exact exchange is on VASP's coarser grid (PRECFOCK = Fast). "], "states": {"about": "All of these are r²SCAN+rVV10's, unless a key names another method. An atom's number is its place in the cell, and a bonded neighbour is any atom within about 1.3 times the sum of the covalent radii, which at a saddle can be a mere contact. Energies count from the surface before the step, with any arriving gas far away. An imaginary wavenumber is from DFT's curvature along a direction that the optimiser's model gave, so its size is roughly a lower limit. Stiff vibrations are the harmonic ones above 1300 cm⁻¹, of the atoms around the reacting bonds alone. A slab's gap and edges are those of the whole thin slab at its k-points, surface states and underside included, so they aren't the material's own. Those points omit Γ, so they can overstate even the slab's gap, and serve only to compare states. Where a molecule has no bound empty level, its LUMO is a state of its box. The dipole is the whole cell's, and is positive where its positive end is on top. Bader's charges are left out where their basins were doubtful, and on a slab with covalent bonds between like atoms, where their signs can mislead. Hirshfeld's are on another scale, and are usually several times smaller. ", "in_order": [{"state": "the surface before the step", "is": "a minimum", "lengths_Å": {"Si55–H79": 1.49}, "stiff_vibrations_per_cm": [2153, 2159], "bonded_neighbours_Å": {"Si55": "H79 1.49, Si47 2.35, Si42 2.36, Si54 2.41", "H79": "Si55 1.49"}, "hirshfeld_charges_e": {"Si55": 0.07, "H79": -0.07}, "gap_eV": {"r²SCAN+rVV10": 1.69, "HSE06-D3(BJ)": 2.12}, "band_edges_from_the_vacuum_eV": {"r²SCAN+rVV10": {"highest_filled": -5.25, "lowest_empty": -3.56}, "HSE06-D3(BJ)": {"highest_filled": -5.5, "lowest_empty": -3.38}}, "dipole_e_Å": 0.04}, {"state": "the arriving gas", "is": "a molecule of AlC₂H₆Cl", "lengths_Å": {"Al81–C82": 1.94}, "bonded_neighbours_Å": {"Al81": "C86 1.94, C82 1.94, Cl90 2.11", "C82": "H85 1.09, H84 1.09, H83 1.10, Al81 1.94"}, "hirshfeld_charges_e": {"Al81": 0.56, "C82": -0.27}, "homo_lumo_gap_eV": {"r²SCAN+rVV10": 5.8, "HSE06-D3(BJ)": 6.48}}, {"state": "the path's start", "is": "a minimum", "energy_eV": -0.58, "lengths_Å": {"H79–C82": 2.76, "Al81–Si55": 3.32, "Si55–H79": 1.52, "Al81–C82": 1.95}, "bonded_neighbours_Å": {"Si55": "H79 1.52, Si42 2.35, Si47 2.35, Si54 2.40", "H79": "Si55 1.52, Al81 1.91", "Al81": "H79 1.91, C86 1.95, C82 1.95, Cl90 2.15", "C82": "H85 1.09, H84 1.10, H83 1.10, Al81 1.95"}, "hirshfeld_charges_e": {"Si55": 0.1, "H79": -0.07, "Al81": 0.45, "C82": -0.27}, "gap_eV": {"r²SCAN+rVV10": 1.68, "HSE06-D3(BJ)": 2.11}, "dipole_e_Å": -0.04, "other_bonds_since_the_reactants": "H79–Al81 formed"}, {"state": "the saddle", "is": "a saddle", "energy_eV": 0.51, "lengths_Å": {"H79–C82": 1.54, "Al81–Si55": 2.62, "Si55–H79": 1.88, "Al81–C82": 2.09}, "angles_deg": {"Si55–H79–C82": 176, "Al81–C82–H79": 52, "H79–Si55–Al81": 40, "C82–Al81–Si55": 92}, "imaginary_wavenumber_per_cm": 1149, "bonded_neighbours_Å": {"Si55": "H79 1.88, Si42 2.36, Si47 2.37, Si54 2.41, Al81 2.62", "H79": "Al81 1.68, Si55 1.88", "Al81": "H79 1.68, C86 1.93, C82 2.09, Cl90 2.12, Si55 2.62", "C82": "H85 1.09, H84 1.09, H83 1.10, Al81 2.09"}, "hirshfeld_charges_e": {"Si55": 0.0, "H79": 0.0, "Al81": 0.39, "C82": -0.19}, "gap_eV": {"r²SCAN+rVV10": 1.7, "HSE06-D3(BJ)": 2.13}, "dipole_e_Å": 0.19}, {"state": "the path's end", "is": "a minimum", "energy_eV": -0.83, "lengths_Å": {"H79–C82": 1.1, "Al81–Si55": 2.44, "Si55–H79": 3.2, "Al81–C82": 2.88}, "bonded_neighbours_Å": {"Si55": "Si42 2.36, Si47 2.37, Si54 2.41, Al81 2.44", "H79": "C82 1.10", "Al81": "C86 1.94, Cl90 2.12, Si55 2.44", "C82": "H85 1.09, H84 1.09, H83 1.09, H79 1.10"}, "hirshfeld_charges_e": {"Si55": -0.06, "H79": 0.03, "Al81": 0.41, "C82": -0.15}, "gap_eV": {"r²SCAN+rVV10": 1.7, "HSE06-D3(BJ)": 2.12}, "dipole_e_Å": 0.18}, {"state": "the surface after the step", "is": "a minimum", "lengths_Å": {"Al81–Si55": 2.42}, "stiff_vibrations_per_cm": [1425, 1430, 2143, 3006, 3082, 3106], "bonded_neighbours_Å": {"Si55": "Si42 2.36, Si47 2.37, Si54 2.41, Al81 2.42", "Al81": "C86 1.94, Cl90 2.11, Si55 2.42"}, "hirshfeld_charges_e": {"Si55": -0.06, "Al81": 0.43}, "gap_eV": {"r²SCAN+rVV10": 1.7, "HSE06-D3(BJ)": 2.13}, "band_edges_from_the_vacuum_eV": {"r²SCAN+rVV10": {"highest_filled": -5.19, "lowest_empty": -3.49}, "HSE06-D3(BJ)": {"highest_filled": -5.46, "lowest_empty": -3.33}}, "dipole_e_Å": 0.08}, {"state": "the leaving gas", "is": "a molecule of CH₄", "lengths_Å": {"H79–C82": 1.09}, "bonded_neighbours_Å": {"H79": "C82 1.09", "C82": "H85 1.09, H83 1.09, H79 1.09, H84 1.09"}, "hirshfeld_charges_e": {"H79": 0.04, "C82": -0.16}, "homo_lumo_gap_eV": {"r²SCAN+rVV10": 9.67, "HSE06-D3(BJ)": 10.15}}]}, "structures": {"about": "Positions in Å of the reacting groups and the atoms that hold them, with the vacuum along +z. The slab is periodic in its plane, so two bonded atoms may be printed a cell apart. The minima and saddles are r²SCAN+rVV10's.", "the path's start": "Si42 6.84 9.42 13.75; Si47 9.60 12.17 13.69; Si54 10.39 8.64 14.92; Si55 8.70 10.34 14.85; H79 8.44 10.80 16.27; Al81 7.37 10.75 17.86; C82 8.11 12.45 18.46; H83 7.65 12.77 19.40; H84 7.92 13.25 17.73; H85 9.18 12.39 18.63; C86 7.87 8.98 18.50; H87 8.94 8.93 18.76; H88 7.68 8.20 17.76; H89 7.31 8.71 19.40; Cl90 5.43 10.87 16.94", "the saddle": "Si42 6.87 9.43 13.73; Si47 9.58 12.15 13.71; Si54 10.37 8.67 14.93; Si55 8.66 10.36 14.96; H79 8.59 11.43 16.50; Al81 7.54 10.43 17.32; C82 8.49 12.22 17.82; H83 7.87 12.29 18.73; H84 8.32 13.15 17.27; H85 9.54 12.15 18.12; C86 8.12 8.91 18.37; H87 9.22 8.88 18.45; H88 7.80 7.96 17.93; H89 7.71 8.96 19.38; Cl90 5.49 10.90 17.04", "the path's end": "Si42 6.88 9.44 13.71; Si47 9.59 12.15 13.73; Si54 10.35 8.67 14.93; Si55 8.64 10.37 14.97; H79 8.44 12.97 16.83; Al81 7.82 10.70 17.24; C82 8.31 13.48 17.80; H83 7.44 13.12 18.34; H84 8.17 14.53 17.55; H85 9.21 13.35 18.39; C86 8.79 10.26 18.85; H87 9.84 10.57 18.80; H88 8.79 9.18 19.01; H89 8.35 10.72 19.74; Cl90 5.71 10.93 17.36"}, "run_times": ["search for the step's paths with the learned potential PET-MAD and D3(BJ) (90 atoms): 1,748 s on 16 vCPUs (AMD EPYC).", "first guesses at the step's saddles with the learned potential PET-MAD and D3(BJ) (90 atoms): 367 s on 16 vCPUs (AMD EPYC).", "searches for saddles and their ends with a learned potential, and not DFT, 3 runs (90 atoms): 9 to 39 s each on one shared H100.", "relaxations with a learned potential, and not DFT, 2 runs (85 to 90 atoms): 13 to 28 s each on one shared H100.", "checks of the proposed structures with the learned potential PET-MAD and D3(BJ), 2 runs (90 atoms): 33 to 107 s each on 8 vCPUs (AMD EPYC).", "search for the lowest product with the learned potential PET-MAD and D3(BJ) (90 atoms): 260 s on 16 vCPUs (Intel Xeon).", "single points of a molecule or a capped cluster in HSE06-D3(BJ), ωB97M-V, r²SCAN+rVV10, in a triple-zeta basis, in PySCF, 7 runs (5 to 24 atoms): 11 to 271 s each on 8 vCPUs (AMD EPYC).", "CCSD(T) of a molecule or a capped cluster in a triple-zeta basis, with MP2 in a quadruple-zeta one, in PySCF, 3 runs (5 to 14 atoms): 7 to 60 s each on 8 vCPUs (AMD EPYC).", "CCSD(T) of a molecule or a capped cluster in a triple-zeta basis, with MP2 in a quadruple-zeta one, in PySCF, 4 runs (19 to 24 atoms): 438 to 1,091 s each on 16 vCPUs (AMD EPYC, Intel Xeon)."]}